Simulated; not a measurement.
{"formula": "La2AgAl", "space_group": "P4/mmm", "property": "electric field gradients and quadrupole couplings", "method": {"name": "r²SCAN", "program": "dft", "known_error": "In our tests on 74 crystals, 83 quadrupole couplings of various elements lay typically 10% from the measured ones, and within 25% four times in five, though small ones can be far off."}, "notes": ["The gradients are for atoms at rest. Vzz is the tensor's principal value of largest size. A coupling is the size of eQVzz/h, for the isotope's tabulated quadrupole moment Q (Stone, IAEA, INDC(NDS)-0833, 2021)."], "caution": "Some of these results are doubtful; see the notes after them.", "values": {"sites": {"La": {"Vzz_1e21_V_per_m2": -5.65, "asymmetry": 0.0, "isotope": "139La", "quadrupole_coupling_size_MHz": 28.1, "highest_NQR_line_MHz": 6.03}, "Ag": {"Vzz_1e21_V_per_m2": null}, "Al": {"Vzz_1e21_V_per_m2": -1.76, "asymmetry": 0.0, "Vzz_axis": "along c", "isotope": "27Al", "quadrupole_coupling_size_MHz": 6.23, "highest_NQR_line_MHz": 1.87}}}, "structure": {"cell": {"a": 3.72, "c": 7.992}, "sites": [["La", "2g", 0, 0, 0.2534], ["Ag", "1c", 0.5, 0.5, 0], ["Al", "1d", 0.5, 0.5, 0.5]], "relaxed_in": "r²SCAN", "starting_structure": "a calculated one from the Alexandria database"}, "ground_state": {"method": "r²SCAN", "program": "dft", "energy_above_hull_meV_per_atom": 34, "magnetic_order": "none"}, "notes_on_the_results": {"notes": ["In 10²¹ V/m², Vzz comes out as −0.02 (asymmetry 0.00) at Ag. That isn't given as a value, since it changes much with the k-points.", "By Löwdin's projections, Al's p orbital along the axis of Vzz holds 0.83 electrons, and the two across it 0.67 each on average. These counts move charge from anions to cations, so they compare only between sites with like neighbours, and to about 0.03 electron. In our tests an imbalance of under 0.2 electron followed the gradient poorly.", "At La, a coarser mesh of k-points may change the gradient by up to a quarter, or by 0.04 × 10²¹ V/m² where it is small.", "The remaining notes are on the crystal's structure and ground state.", "Learned potentials relaxed some other structures of this formula and put them higher, and DFT didn't calculate them, so one may still be lower."]}, "run_times": {"this_property": ["r²SCAN single point with electric field gradients (4 atoms, 8,820 k-points): 12 s on 16 vCPUs (AMD EPYC).", "r²SCAN single point with electric field gradients (4 atoms, 3,388 k-points): 23 s on 4 vCPUs (AMD EPYC).", "r²SCAN single point (4 atoms, 1,960 k-points): 22 s on 4 vCPUs (AMD EPYC).", "Together these used 6.2 vCPU-minutes."]}}